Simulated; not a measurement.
{"formula": "UNiSi", "space_group": "Pnma", "property": "plasma frequency and Fermi velocity", "method": {"name": "r²SCAN", "program": "The DFT code and BoltzTraP2 26.3.1", "known_error": "In our tests on 28 metals, its plasma frequencies missed the measured ones by 13% in the median and were mostly too high, most of all in the magnets Fe and FeSn, at 1.7 and 2.6 times the measured."}, "notes": ["BoltzTraP2 interpolated the bands from 384 irreducible k-points. The sums over the Fermi surface are at 300 K, without spin–orbit coupling, averaged over magnetic domains. The plasma frequency is Drude's, unscreened. All electrons are taken to have one mean free path λ, which isn't calculated. Correlations that make electrons heavier are left out.", "In reality an actinide's 5f bands are much changed by spin–orbit coupling and by correlation, which are left out, so these figures are only a rough guide wherever those bands reach the Fermi level.", "These are the figures of the magnetic order that is given, and can change much with that order.", "The remaining notes are on the crystal's structure and ground state.", "A partly filled 5f shell has several states in r²SCAN, and a calculation can end in one that is up to 0.1 eV per atom above the lowest, with another gap and another ranking of the magnetic orders. In our tests, r²SCAN's volumes for metals with moments on uranium ran from 4% too small to 7% too large.", "DFT can miss strong correlation in the 5f bands of uranium, so the real states at the Fermi level may be quite different.", "r²SCAN can give a metal moments that are too large, or that the real one lacks, and can choose the wrong order."], "caution": "The crystal's structure or ground state is in some doubt; see the notes after the results.", "values": {"plasma_frequency_eV": 1.18, "rms_fermi_velocity_1e5_m_per_s": 1.14, "resistivity_times_mean_free_path_1e-16_ohm_m2": 43.6, "lowest_plasma_frequency_eV": 0.97, "highest_plasma_frequency_eV": 1.38, "resistivity_times_mean_free_path_along_best_axis_1e-16_ohm_m2": 33.9, "resistivity_times_mean_free_path_along_worst_axis_1e-16_ohm_m2": 57.8}, "structure": {"cell": {"a": 7.044, "b": 4.195, "c": 6.861}, "sites": [["U", "4c", 0.0201, 0.25, 0.1972], ["Ni", "4c", 0.3139, 0.25, 0.9179], ["Si", "4c", 0.1894, 0.25, 0.5936]], "relaxed_in": "r²SCAN", "starting_structure": "a calculated one from the Materials Project"}, "ground_state": {"method": "r²SCAN", "program": "dft", "energy_above_hull_meV_per_atom": 31, "magnetic_order": "antiferromagnetic"}, "notes_on_the_results": {"notes": ["The plasma frequency is 1.38 eV along c, 1.14 along a and 0.97 along b, with a root mean square of 1.18. On their own k-mesh, these sums have 0.68 states per eV and atom at the Fermi level.", "The resistivity times λ is 33.9 × 10⁻¹⁶ Ω m² along c, 45.3 along a and 57.8 along b, with a harmonic mean of 43.6.", "The remaining notes are on the crystal's structure and ground state.", "The crystal's relaxation moved far from the starting structure.", "The ground state's moments on uranium are the spins alone, without the orbital moments that spin–orbit coupling brings. The real moments on uranium, and their order, may be quite different, and in many such metals they vanish.", "Its starting structure has U atoms only 2.65 Å apart, so it was also relaxed from the more open forms that r²SCAN gives UIrSi and URhSi. Its ground state, which is the lowest of the three, comes from one of those."]}, "run_times": {"this_property": ["r²SCAN single point with band energies, 8 runs (24 atoms, 240 k-points, spin-polarised): from 3.7 min (bands at 63 k-points) to 10 min (bands at 160 k-points) on 16 vCPUs (Intel Xeon), summing to 58 min.", "BoltzTraP2, band interpolation and Boltzmann transport, 3 runs (24 atoms, 30 bands): from 6 s (63 irreducible k-points) to 7 s (384 irreducible k-points) on 4 vCPUs (AMD EPYC), summing to 20 s.", "Together these used 15 vCPU-hours."]}}